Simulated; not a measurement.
{"title": "Selective deposition: a molecule's loss from a full layer of pyridine on bare W(110), by H₂O [water]", "notation": "A star marks what is bound to the surface. Where an atom or a bond is called the face's, it may be the layer's.", "scope": "Only a few sorts of loss were searched, and “the by-product” is whatever leaves the layer. The co-reactant has to react within the layer. Any that splits elsewhere on the metal and diffuses in is left out. No other isomer of what leaves was searched.", "series": [{"series": "Selective deposition: a molecule's loss from a layer of pyridine on each surface, by H₂O [water]", "what_changes": "the surface"}, {"series": "Selective deposition: a molecule's loss from a layer of each inhibitor on bare W(110), by H₂O [water]", "what_changes": "the inhibitor"}, {"series": "Selective deposition: a molecule's loss from a layer of pyridine on bare W(110), by each co-reactant", "what_changes": "the co-reactant"}], "method": {"slab": "The slab was cut from the bulk crystal, with 4 atomic layers. The lowest 2 are held at the bulk's places. Its pattern was then repeated in a wider cell. It carries a layer of C₅H₄N from pyridine, held by N–W and C–W bonds (pyridine → C₅H₄N* + ½ H₂), with 7 in the cell, or 4.7 per nm². Learned potentials proposed that packing, and it's full by our own criterion. For each sort of loss up to three molecules were tried, from the half that the potential finds better held (or the nearest pairs, for a disulfide), and the easiest is given. A weaker one may go sooner, and the last ones later. For this record DFT relaxed all but the 42 held atoms of the slab's 154 (W₈₄C₃₅H₂₈N₇), in a periodic cell of 12.94 by 12.94 Å at 118° (1.48 nm²) that is 27.5 Å high.", "dft": "Plane-wave PAW DFT, with a cutoff of 540 eV (around which the plane waves fade out), a 2×2 mesh of k-points shifted from Γ by 0.5 and 0.5 of a step, Gaussian smearing of 0.2 eV and a dipole correction. Each gas is one molecule in a box, at the same cutoff. Structures were converged on r²SCAN+rVV10's own forces, to 0.03 eV/Å unless a doubt says otherwise, by our optimiser, in which a learned potential only chooses the next point. Each energy is then a single point with a search for lower electronic states, magnetic ones included. The values in optB88-vdW, rev-vdW-DF2 and RPBE are such single points on r²SCAN+rVV10's structures, and not those methods' own minima or saddles. RPBE has no dispersion term, so can put a state that dispersion binds, as it does a large adsorbed molecule, far too high.", "search_for_poses": "The bound state is the lowest unreacted one that the searches for reactions met, so only places near the reacting sites were tried.", "search_for_reactions": "The sorts of reaction were chosen by rule, from the molecule's groups and the face's sites. Each was searched with the potential PET-MAD (PET-MAD-S 1.6, learned from r²SCAN without spin), with D3(BJ) added, from many docked starts at a few sites of each kind, by climbing from half-made bonds and by driving them. DFT followed the likeliest paths of the likeliest sorts, going by their tops and by how firmly their products are held. A product is its own path's, and a lower one may lie at another site. A saddle has a negative curvature in DFT, and was followed down on both sides. No barrier was searched for between the gas, the bound state and a path's own start. A lower path, or another reaction altogether, may exist.", "warnings": "The optimiser's points go through the program's interface for dynamics, which can warn of a trajectory's energy whenever the search jumps to an unrelated structure. A real change of electronic state at a given structure shows against its single point, and is then listed as a doubt.", "states": "All of these are r²SCAN+rVV10's, unless a key names another method. An atom's number is its place in the cell, and a bonded neighbour is any atom within about 1.3 times the sum of the covalent radii, which at a saddle can be a mere contact. Energies count from the surface before the step, with any arriving gas far away. An imaginary wavenumber is from DFT's curvature along a direction that the optimiser's model gave, so its size is a lower limit. Where a molecule has no bound empty level, its LUMO is a state of its box. A d band's centre is taken from 10 eV below the Fermi level to 5 eV above. The dipole is the whole cell's, and is positive where its positive end is on top. Lists of vibrations hold the other atoms still, and so can give a smaller imaginary one. Positions are those of the molecule and the atoms that hold it, with the vacuum along +z."}, "known_errors": ["This method's transition states missed our check against measurements: r²SCAN+rVV10 put 18 of 19, mostly of small molecules on silicon and metals, lower against the gas than experiments do, and was off by 0.38 eV on average (76% of their mean size, or 3.7 decades in a rate at 250 °C), and rev-vdW-DF2 by 0.30 eV (59%). A second check judged r²SCAN+rVV10's mean errors by pass marks that we fixed beforehand. Its measurements are mostly of small molecules, and its desorptions mostly of weakly bound ones, near 200 K. The 55 free-energy barriers to desorption from metals were 22% off, mostly too high, which passes, but is no better than guessing one value for all (rev-vdW-DF2 was 30% off, mostly too low, and misses). Without Au and Ag r²SCAN+rVV10's error is 32%, which would miss. The 31 on bare oxides and graphite were 18% off, which passes (rev-vdW-DF2 was 29% off, and misses). The 20 prefactors of desorption were 1.5 decades off, mostly too high, which only just passes, but is no better than guessing one value for all. The 16 free-energy barriers to a first reaction on metals were 26% off, mostly too low, which misses (rev-vdW-DF2 was 26% off, mostly too low, and misses). The 14 free-energy barriers to a layer's decomposition on metals were 51% off, mostly too high, which misses, and is no better than guessing one value for all (rev-vdW-DF2 was 50% off, and misses). The worst was four times too high, in a perfect layer that left its fragments no free site, and 3 more layers gave no value. The 10 chances that a precursor reacts at a collision were 4.2 decades off, too high in 8, which misses, and is no better than guessing one value for all (rev-vdW-DF2 was 4.0 decades off, too high in 8, and misses). About half of those references are our estimates from the dose that saturates a face, whereas the calculation is for its best site. The 12 chances that H₂ or CH₄ reacts at a collision with a metal were 1.6 decades off, too high in 12, which passes (rev-vdW-DF2 was 1.0 decades off, too high in 10, and passes). The 43 full layers' densities were 27% off, which misses. On metals the outcome was right for 42 of 43 molecules that react on heating, and 18 of 27 that leave whole, which misses. Another 5 of its slowest cases hadn't ended. No rate was checked for a precursor of Mo, Ru or Hf, on a native oxide, or for any precursor on a layer.", "Outside the rates, energies are electronic ones, extrapolated to no smearing, with no zero-point, thermal or entropy terms and no spin–orbit coupling. They hold for this slab and coverage, and the slab's size wasn't varied for this case.", "The layer is one small, perfect patch, and its neighbours' rearranging adds noise to every energy. A molecule beside a gap, a step or an earlier loss may go much sooner. One that has made further bonds to the face or to its neighbours, which this layer leaves out, may go much later.", "These are calculated steps on ideal slabs, and no forecast of whether or where a film grows, even where the methods agree. A rule that we built on such steps called 22 of 50 published cases of selective deposition rightly (44%), where always saying “no selectivity” gets 25."], "doubts": ["Some of these results are doubtful; see the notes after them."], "binding": {"value": {"quantity": "adsorption energy, which is negative where it binds. With its sign turned it's the barrier to desorption, if none lies in the way of adsorption"}, "held_by": "1 bond between its O and the face's W", "shortest_distances_Å": {"its O to the face's W": 2.19}, "states": {"the surface alone": {"bonded_neighbours_Å": {"W84": "10 W at 2.63 to 3.18", "C90": "H94 1.09, C85 1.37, C89 1.43"}, "bader_charges_e": {"W84": 0.01, "C90": -0.02}, "work_function_eV": 2.75, "d_band_centres_from_the_fermi_level_eV": {"W84": -0.27}, "dipole_e_Å": 1.88}, "the free molecule": {"bonded_neighbours_Å": {"O155": "H156 0.96, H157 0.96", "H156": "O155 0.96"}, "bader_charges_e": {"O155": -1.13, "H156": 0.57}, "homo_lumo_gap_eV": {"r²SCAN+rVV10": 7.22}}, "the bound molecule": {"bonded_neighbours_Å": {"W84": "O155 2.19, 10 W at 2.71 to 3.21", "C90": "H94 1.08, C85 1.38, C89 1.43", "O155": "H157 0.98, H156 0.98, W84 2.19", "H156": "O155 0.98"}, "bader_charges_e": {"W84": 0.28, "C90": -0.1, "O155": -1.23, "H156": 0.6, "sum over the atoms from the gas": -0.03}, "work_function_eV": 2.65, "dipole_e_Å": 1.96}}, "vibrations": {"method": "r²SCAN+rVV10, harmonic, with imaginary wavenumbers written as negative", "moving_atoms": "H2O", "zero_point_energy_less_the_reactants_eV": 0.09, "wavenumbers_per_cm": [3394, 3368, 1581, 653, 623, 387, 343, 265, 219]}, "positions_Å": "W84 15.44 1.09 12.69; C85 12.63 1.45 16.92; C89 12.46 0.96 14.51; C90 13.01 0.73 15.81; H94 13.70 -0.10 15.93; O155 15.52 1.26 14.87; H156 14.61 1.38 15.21; H157 16.00 2.05 15.18"}, "reactions": [{"sort": "the group's replacement by the co-reactant", "equation": "C₅H₄N* + H₂O → pyridine + OH*", "reacting_bonds": {"where_the_path's_search_began": "at a W atom bonded to ten W, for the second molecule that was tried", "bonds_to_form": ["H156–C89"], "bonds_to_break": ["O155–H156"], "pairs_that_the_search_drew_together": ["O155–W84"], "bonds_free_to_break_or_stay": ["N88–W76", "N88–W81", "C89–W80", "C89–W81"]}, "outcome": "Two saddles were found on the path.", "values": [{"quantity": "barrier, from the bound molecule to the highest saddle"}, {"quantity": "energy of the highest saddle, from the reactants apart", "eV": {"r²SCAN+rVV10": 0.12, "optB88-vdW": 0.25, "rev-vdW-DF2": 0.22, "RPBE": 1.06}, "agreement": "The slab's 3 methods with dispersion agree on the sign, and span 0.13 eV, or 108% of r²SCAN+rVV10's value. RPBE, without dispersion, has the same sign as r²SCAN+rVV10."}, {"quantity": "largest rise to a saddle on the path itself, between the two states that give it in r²SCAN+rVV10", "definition": "The energy of saddle 2 less that of intermediate 2. It's the path's largest rise from a minimum to a later saddle.", "eV": {"r²SCAN+rVV10": 1.35, "optB88-vdW": 1.33, "rev-vdW-DF2": 1.3, "RPBE": 1.17}, "agreement": "The slab's 3 methods with dispersion span 0.05 eV, or 4% of r²SCAN+rVV10's value."}, {"quantity": "reaction energy with all the products on the surface, from the reactants apart"}, {"quantity": "reaction energy with the by-product in the gas, from the reactants apart", "eV": {"r²SCAN+rVV10": 0.37, "optB88-vdW": 0.53, "rev-vdW-DF2": 0.43, "RPBE": -0.8}, "agreement": "The slab's 3 methods with dispersion agree on the sign, and span 0.16 eV, or 43% of r²SCAN+rVV10's value. RPBE, without dispersion, has the opposite sign to r²SCAN+rVV10."}, {"quantity": "desorption energy of the by-product, which includes the surface's relaxation afterwards, with no barrier searched for"}], "notes": ["Where two minima follow each other on the path, the saddle between them wasn't located. They can differ in conformation or in bonding."], "states": [{"state": "the path's start", "is": "a minimum", "energy_eV": -0.36, "lengths_Å": {"H156–C89": 2.3, "O155–H156": 0.98, "O155–W84": 2.19, "N88–W76": 2.17, "N88–W81": 2.32, "C89–W80": 2.13, "C89–W81": 2.59}, "bonded_neighbours_Å": {"W76": "N88 2.17, 10 W at 2.67 to 3.16", "W80": "C89 2.13, 10 W at 2.66 to 3.22", "W81": "N88 2.32, C89 2.59, 10 W at 2.66 to 3.21", "W84": "O155 2.19, 10 W at 2.71 to 3.21", "N88": "C87 1.37, C89 1.41, W76 2.17, W81 2.32", "C89": "N88 1.41, C90 1.43, W80 2.13, W81 2.59", "O155": "H157 0.98, H156 0.98, W84 2.19", "H156": "O155 0.98"}, "bader_charges_e": {"W76": 0.29, "W80": 0.29, "W81": 0.15, "W84": 0.28, "N88": -1.36, "C89": -0.01, "O155": -1.23, "H156": 0.6, "sum over the atoms from the gas": -0.03}, "work_function_eV": 2.65, "dipole_e_Å": 1.96}, {"state": "saddle 1", "is": "a saddle", "energy_eV": 0.12, "lengths_Å": {"H156–C89": 2.58, "O155–H156": 1.28, "O155–W84": 2.11, "N88–W76": 2.16, "N88–W81": 2.35, "C89–W80": 2.15, "C89–W81": 2.53}, "angles_deg": {"O155–H156–C89": 92, "W80–C89–H156": 87, "W81–C89–H156": 56}, "imaginary_wavenumber_per_cm": 1399, "bonded_neighbours_Å": {"W76": "N88 2.16, 10 W at 2.68 to 3.17", "W80": "C89 2.15, 10 W at 2.66 to 3.22", "W81": "N88 2.35, C89 2.53, 10 W at 2.66 to 3.20", "W84": "H156 2.09, O155 2.11, 10 W at 2.69 to 3.20", "N88": "C87 1.37, C89 1.40, W76 2.16, W81 2.35", "C89": "N88 1.40, C90 1.43, W80 2.15, W81 2.53", "O155": "H157 0.97, W84 2.11", "H156": "W84 2.09"}, "bader_charges_e": {"W76": 0.29, "W80": 0.3, "W81": 0.21, "W84": 0.38, "N88": -1.37, "C89": 0.01, "O155": -1.15, "H156": 0.12}, "work_function_eV": 2.71, "dipole_e_Å": 1.91}, {"state": "intermediate 1", "is": "a minimum", "energy_eV": -1.31, "lengths_Å": {"H156–C89": 2.8, "O155–H156": 2.84, "O155–W84": 1.92, "N88–W76": 2.17, "N88–W81": 2.33, "C89–W80": 2.14, "C89–W81": 2.52}, "other_bonds_since_the_reactants": "W64–H156 and W81–H156 formed"}, {"state": "intermediate 2", "is": "a minimum", "energy_eV": -1.53, "lengths_Å": {"H156–C89": 3.18, "O155–H156": 4.17, "O155–W84": 1.92, "N88–W76": 2.16, "N88–W81": 2.36, "C89–W80": 2.15, "C89–W81": 2.51}, "bonded_neighbours_Å": {"W76": "N88 2.16, 10 W at 2.66 to 3.17", "W80": "C89 2.15, 10 W at 2.64 to 3.24", "W81": "H156 1.86, N88 2.36, C89 2.51, 10 W at 2.66 to 3.23", "W84": "O155 1.92, 10 W at 2.72 to 3.23", "N88": "C87 1.37, C89 1.40, W76 2.16, W81 2.36", "C89": "N88 1.40, C90 1.43, W80 2.15, W81 2.51", "O155": "H157 0.97, W84 1.92", "H156": "W81 1.86, W82 1.89"}, "bader_charges_e": {"W76": 0.31, "W80": 0.29, "W81": 0.36, "W84": 0.54, "N88": -1.35, "C89": -0.01, "O155": -1.16, "H156": -0.43}, "work_function_eV": 2.7, "dipole_e_Å": 1.92, "other_bonds_since_the_reactants": "W81–H156 and W82–H156 formed"}, {"state": "saddle 2", "is": "a saddle", "energy_eV": -0.18, "lengths_Å": {"H156–C89": 1.34, "O155–H156": 3.57, "O155–W84": 1.92, "N88–W76": 2.11, "N88–W81": 3.01, "C89–W80": 2.71, "C89–W81": 2.24}, "angles_deg": {"O155–H156–C89": 75, "W80–C89–H156": 117, "W81–C89–H156": 55}, "imaginary_wavenumber_per_cm": 60, "bonded_neighbours_Å": {"W76": "N88 2.11, 10 W at 2.66 to 3.20", "W80": "10 W at 2.64 to 3.23", "W81": "H156 1.84, C89 2.24, 10 W at 2.65 to 3.23", "W84": "O155 1.92, 10 W at 2.71 to 3.22", "N88": "C87 1.34, C89 1.42, W76 2.11", "C89": "H156 1.34, N88 1.42, C90 1.44, W81 2.24", "O155": "H157 0.97, W84 1.92", "H156": "C89 1.34, W81 1.84"}, "bader_charges_e": {"W76": 0.4, "W80": 0.09, "W81": 0.24, "W84": 0.53, "N88": -1.31, "C89": 0.03, "O155": -1.17, "H156": -0.11}, "work_function_eV": 2.7, "dipole_e_Å": 1.92}, {"state": "the path's end", "is": "a minimum", "energy_eV": -0.19, "lengths_Å": {"H156–C89": 1.29, "O155–H156": 3.45, "O155–W84": 1.92, "N88–W76": 2.1, "N88–W81": 3.02, "C89–W80": 2.62, "C89–W81": 2.25}, "bonded_neighbours_Å": {"W76": "N88 2.10, 10 W at 2.66 to 3.20", "W80": "C89 2.62, 10 W at 2.65 to 3.23", "W81": "H156 1.86, C89 2.25, 10 W at 2.65 to 3.23", "W84": "O155 1.92, 10 W at 2.71 to 3.22", "N88": "C87 1.34, C89 1.43, W76 2.10", "C89": "H156 1.29, N88 1.43, C90 1.45, W81 2.25, W80 2.62", "O155": "H157 0.97, W84 1.92", "H156": "C89 1.29, W81 1.86"}, "bader_charges_e": {"W76": 0.4, "W80": 0.12, "W81": 0.22, "W84": 0.54, "N88": -1.3, "C89": -0.01, "O155": -1.17, "H156": -0.1}, "work_function_eV": 2.71, "dipole_e_Å": 1.91, "other_bonds_since_the_reactants": "W81–H156 formed"}, {"state": "the surface after the step", "is": "a minimum", "lengths_Å": {"O155–W84": 1.92}, "bonded_neighbours_Å": {"W76": "N128 2.18, 10 W at 2.67 to 3.18", "W80": "N108 2.22, 10 W at 2.65 to 3.18", "W81": "10 W at 2.65 to 3.18", "W84": "O155 1.92, 10 W at 2.69 to 3.29", "O155": "H157 0.96, W84 1.92"}, "bader_charges_e": {"W76": 0.23, "W80": 0.24, "W81": -0.07, "W84": 0.56, "O155": -1.16}, "work_function_eV": 2.71, "dipole_e_Å": 1.91, "other_bonds_since_the_reactants": "W76–N128, W80–N108 and W82–N98 formed"}, {"state": "the leaving gas", "is": "a molecule of C₅H₅N", "lengths_Å": {"H156–C89": 1.09}, "bonded_neighbours_Å": {"N88": "C89 1.33, C87 1.33", "C89": "H156 1.09, N88 1.33, C90 1.39", "H156": "C89 1.09"}, "bader_charges_e": {"N88": -1.24, "C89": 0.58, "H156": 0.03}, "homo_lumo_gap_eV": {"r²SCAN+rVV10": 4.56}}], "vibrations_at_its_top": {"method": "r²SCAN+rVV10, harmonic, with imaginary wavenumbers written as negative", "moving_atoms": "C5H6NOW", "zero_point_energy_less_the_reactants_eV": -0.07, "wavenumbers_per_cm": [3581, 3229, 3198, 3175, 3143, 1604, 1512, 1443, 1391, 1269, 1225, 1213, 1152, 1099, 1054, 1037, 1004, 994, 945, 938, 861, 745, 699, 674, 671, 639, 539, 479, 455, 400, 304, 259, 226, 217, 209, 174, 142, 130, 127, 116, 91, -1407]}, "positions_Å": {"saddle 1": "W76 10.24 1.68 12.67; W80 12.88 0.00 12.66; W81 12.73 2.78 12.73; W84 15.44 1.07 12.69; C85 12.67 1.46 16.90; C86 11.66 2.44 16.79; C87 11.08 2.65 15.58; N88 11.40 1.92 14.47; C89 12.46 1.00 14.50; C90 13.07 0.79 15.78; H91 13.13 1.25 17.86; H92 11.34 3.03 17.65; H93 10.30 3.39 15.43; H94 13.87 0.06 15.84; O155 15.33 1.45 14.76; H156 14.64 2.33 14.14; H157 16.02 2.01 15.17", "the surface after the step": "W76 10.25 1.67 12.68; W80 12.96 0.01 12.64; W81 12.71 2.69 12.60; W84 15.40 1.14 12.93; O155 15.38 1.11 14.85; H157 14.86 1.80 15.27"}}], "notes_on_the_results": {"doubts": ["The layer is crowded, in that its weakest molecule gains 1.6 eV less than a lone one in r²SCAN+rVV10. Any one molecule's loss can relieve that, so a fast loss may only thin the layer."]}, "run_times": ["r²SCAN+rVV10 relaxation, with the learned potential PET-MAD choosing the steps, 6 runs (146 to 157 atoms): 203 to 972 s each on 16 vCPUs (AMD EPYC, Intel Xeon).", "r²SCAN+rVV10 single point, with a search for lower electronic states, 12 runs (146 to 157 atoms): 990 to 1,691 s each on 16 vCPUs (AMD EPYC).", "r²SCAN+rVV10 relaxation of a molecule in the DFT code, with the learned potential PET-MAD choosing the steps, 2 runs (3 to 11 atoms): 14 to 41 s each on 8 vCPUs (AMD EPYC).", "r²SCAN+rVV10 single point of a molecule in the DFT code, with a search for lower electronic states, 2 runs (3 to 11 atoms): 15 to 48 s each on 8 vCPUs (AMD EPYC).", "search for the step's paths with the learned potential PET-MAD and D3(BJ) (157 atoms): 3,937 s on 32 vCPUs (AMD EPYC).", "r²SCAN+rVV10 search for saddles and their ends in the DFT code, with the learned potential PET-MAD choosing the steps (157 atoms): 11,924 s on 16 vCPUs (AMD EPYC).", "anneals by molecular dynamics, and relaxations with a learned potential, and not DFT (146 atoms): 63 s on one shared H100.", "rev-vdW-DF2 single point of a molecule in the DFT code, with a search for lower electronic states, 2 runs (3 to 11 atoms): 9 to 25 s each on 8 vCPUs (AMD EPYC).", "optB88-vdW single point of a molecule in the DFT code, with a search for lower electronic states, 2 runs (3 to 11 atoms): 16 to 24 s each on 8 vCPUs (AMD EPYC).", "RPBE single point of a molecule in the DFT code, with a search for lower electronic states, 2 runs (3 to 11 atoms): 6 to 14 s each on 8 vCPUs (AMD EPYC).", "rev-vdW-DF2 single point, with a search for lower electronic states (154 atoms): 733 s on 16 vCPUs (Intel Xeon).", "optB88-vdW single point, with a search for lower electronic states (154 atoms): 737 s on 16 vCPUs (Intel Xeon).", "RPBE single point, with a search for lower electronic states (154 atoms): 698 s on 16 vCPUs (AMD EPYC).", "rev-vdW-DF2 single points on 6 structures in the DFT code, with a search for lower electronic states (157 atoms): 5,150 s on 16 vCPUs (AMD EPYC).", "optB88-vdW single points on 6 structures in the DFT code, with a search for lower electronic states (157 atoms): 5,128 s on 16 vCPUs (AMD EPYC).", "RPBE single points on 6 structures in the DFT code, with a search for lower electronic states (157 atoms): 4,957 s on 16 vCPUs (AMD EPYC).", "r²SCAN+rVV10 force constants by finite differences in the DFT code, 6 runs (146 to 157 atoms): 918 to 6,522 s each on 16 vCPUs (AMD EPYC).", "r²SCAN+rVV10 force constants by finite differences in the DFT code, 2 runs (3 to 11 atoms): 57 to 310 s each on 8 vCPUs (AMD EPYC, Intel Xeon)."]}